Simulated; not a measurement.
{"formula": "Ag2GeF8", "space_group": "C2/m", "property": "refractive index and optical absorption", "method": {"name": "r²SCAN+rVV10 by independent particles, moved to HSE06's gap, without excitons, local fields, phonons or spin–orbit coupling", "program": "dft", "known_error": "We have no test on magnets, and in our tests on 54 other crystals with direct gaps over 1.2 eV, it missed the refractive index measured below the gap by 3% on average."}, "notes": ["The onsets share the error of HSE06's gap. We have no test on such magnets, and in our tests on 44 magnetic insulators of 3d metals HSE06 missed the measured gap by 0.7 eV on average.", "The remaining notes are on the crystal's structure and ground state.", "Without a U, the gap in r²SCAN+rVV10 of a compound with moments on an open d shell can be several times too narrow.", "r²SCAN+rVV10 can choose the wrong magnetic order, or give one to a crystal that really has none."], "caution": "Some of these results are doubtful; see the notes after them.", "structure": {"cell": {"a": 8.814, "b": 7.048, "c": 4.594, "beta": 98.37}, "sites": [["Ag", "4i", 0.3567, 0, 0.7258], ["Ge", "2a", 0, 0, 0], ["F", "4i", 0.1196, 0, 0.708], ["F", "4i", 0.4113, 0, 0.2449], ["F", "8j", 0.1223, 0.1776, 0.1894]], "relaxed_in": "r²SCAN+rVV10", "starting_structure": "a calculated one from the Alexandria database"}, "values": {"refractive_index_at_long_wavelengths": 1.77, "electronic_permittivity": 3.13, "refractive_index_at_589_nm": 1.92, "refractive_index_at_589_nm_by_polarisation": {"along b": 1.77, "at 41° from a": 1.88, "at 33° from c": 2.09}, "birefringence_at_long_wavelengths": 0.235, "birefringence_at_589_nm": 0.325, "abbe_number": null, "onset_of_direct_absorption_at_1_per_μm_eV": 2.69, "onset_above_band_gap_eV": 0.19, "onset_of_direct_absorption_at_10_per_μm_eV": 2.74, "direct_absorption_at_589_nm_per_μm": 0, "efficiency_of_an_ideal_solar_cell_0.5_μm_thick_by_direct_absorption_percent": 8.2}, "ground_state": {"method": "r²SCAN+rVV10", "program": "dft", "energy_above_hull_meV_per_atom": 39, "magnetic_order": "antiferromagnetic"}, "notes_on_the_results": {"notes": ["Every transition is moved up by 1.78 eV, which makes the least direct gap 2.69 eV, as in HSE06. The band gap in HSE06 is 2.50 eV, and without phonons nothing is absorbed between the two.", "The transition across r²SCAN+rVV10's least direct gap is weak: its Kane energy 2|p|²/m is 0.01 eV, as a mean over polarisations. No transition at that point up to 3.0 eV higher has a mean Kane energy of 1 eV. But absorption is strong just above that gap, so the transition across the least direct gap doesn't describe the edge.", "The polarisations' onsets lie close together: their spread, from where one reaches 1 per μm to where all do, is 0.04 eV.", "Up to 10 eV, the mean ε₂, smoothed, has peaks of 2.8 at 2.9 eV, 2.6 at 3.2 eV, 1.8 at 5.1 eV and 2.1 at 5.8 eV.", "The mean index rises by 0.2679 from 656 to 486 nm, for an Abbe number of 3.4, which doesn't count, since the crystal absorbs at or near those wavelengths.", "Sunlight (AM1.5G) offers 6.2 mA/cm² above the band gap of 2.50 eV, of which a film 500 nm thick on a mirror, with no reflection at its front, absorbs 4.1 by direct transitions. With only the radiative loss of a perfect absorber with that gap, a film's efficiency would be 8.2%. That is as uncertain as the absorption near the edge.", "The shift exceeds the gap that it corrects, so the strength of the absorption near the edge is uncertain. Where that absorption is strong, the index is uncertain too, even at long wavelengths. In a magnet one shift for all transitions is crude, and those within an ion's own shell, which colour many such crystals, are missing.", "The remaining notes are on the crystal's structure and ground state.", "The crystal's relaxation moved far from the starting structure.", "The crystal's strongest bonds, judged by their lengths, formed layers before its relaxation, and now form a three-dimensional network."]}, "run_times": {"this_property": ["HSE06 single point with band energies (22 atoms, 3×3×3 k-mesh, bands at 8 k-points, spin-polarised): 78 s on 16 vCPUs (AMD EPYC).", "r²SCAN+rVV10 single point with independent-particle optics, 2 runs (22 atoms, 144 k-points, spin-polarised): 41 s (1 k-point for the optics, 28 empty bands) and 13 min (63 empty bands) on 16 vCPUs (AMD EPYC).", "Together these used 3.9 vCPU-hours."]}}